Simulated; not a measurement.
{"material": "amorphous SiO₂/largely crystalline HfO₂ with an oxide layer of 50% Be and 50% Mg", "family": "dipole layers between amorphous silica and largely crystalline hafnia", "design": {"dopant": "Mg", "codopant": "Be", "share": 50}, "added_cations_1e14_per_cm2": {"Be": 3.63, "Mg": 3.63}, "method": "Learned potentials made this structure. NEP89 quenched the two films, and PET-MAD relaxed them, and then, with every mass set to 25 u, melted the middle of the stack at 5000 K, held it at 3200 K for 4.5 ps, cooled it to 1400 K in 9 ps and then to 100 K, and relaxed it. r²SCAN at 500 eV (PAW, Γ point, dipole correction) then relaxed it for up to 12 steps, towards 0.12 eV/Å. Atoms tagged 0 stayed where the potentials put them, and those tagged 2 moved as one body. The undoped stacks' and crystalline oxides' values were calculated beforehand in the DFT code, with the same PAW files. A threshold shift is the vacuum step of a blank, which is the same stack with a layer of HfO₂, less this stack's.", "check_against_measurements": "This method missed its check: for six elements, differences between mean shifts were 0.32 V off, where 0.25 was allowed and predicting no change gives 0.44. That supports a large change's direction, and not its size. The other quantities are unchecked. No measured shift was compared for Be.", "limits": "There is no silicon channel, gate metal or fixed charge, and the layer was put at the interface by hand. The potentials have no explicit long-range electrostatics. PET-MAD's energies favour large dipoles more than r²SCAN's do, so it probably exaggerates differences between layers. The slab's free faces can set its gap. The melt's height is fixed by an assumed volume for each oxide, which the added thickness mostly repeats.", "note": "This is one small glass. Its step scatters from glass to glass by 0.6 to 1.2 V, depending on the layer, so only the mean of many is a prediction. A state's shares are as the DFT code divides it among the atoms, and another division would give other shares.", "zero_of_the_shifts": "The blank only adds HfO₂ to HfO₂, which should shift nothing, yet its vacuum step lies 0.26 ± 0.05 V from that of the stack with no layer, for an unknown cause. So the zero of these shifts is unsure by about that much, and those from the blank were mostly more negative than the measured ones. This layer's mean shift is negative from the blank and positive from the stack with no layer, so the calculation doesn't show which way it moves a threshold.", "threshold_shift_of_all_cells_V": {"mean": -0.134, "standard_error": 0.073, "cells": 125, "mean_from_the_stack_with_no_layer": 0.137}, "r2SCAN": {"vacuum_step_hafnia_less_silica_eV": -1.796, "slab_gap_eV": 4.173, "highest_filled_state_shares": {"Si": 0.03, "O": 0.95, "Hf": 0.0, "Mg": 0.0, "Be": 0.02}, "lowest_empty_state_shares": {"Si": 0.0, "O": 0.4, "Hf": 0.59, "Mg": 0.01, "Be": 0.0}, "threshold_shift_V": 0.317, "largest_force_left_eV_per_angstrom": 0.175, "dopants": {"Be": {"effective_coordination_number": 3.13, "oxygen_bond_angstrom": 1.547, "share_of_its_oxygens_on_Si": 0.69, "share_of_its_oxygens_on_Hf": 0.46}, "Mg": {"effective_coordination_number": 4.34, "oxygen_bond_angstrom": 2.036, "share_of_its_oxygens_on_Si": 0.56, "share_of_its_oxygens_on_Hf": 0.62}}, "Si_O_Si_bridges": 39, "oxygens_on_one_Si": 18, "O_O_bonds": 0}, "structure_from_the_learned_potentials": {"cell_angstrom": [10.5, 10.5, 28.0], "elements": "Si O Si O O O O O O Si O O Si O O O Si O O O Si O O O Si O O O O O Si O Si Si Si Si Si Si O O O O O Si Si O O O Si O O Si O Si Si O O Si O Si O O O O Si O O O O O Si O O Hf O O O O O O O O Hf Hf O Hf O O Hf O O O O O O O O O Hf Hf Hf Hf Hf Hf Hf O Hf O O O O O Hf Hf Hf Hf O O O Hf O O O Hf O O O Hf O O O O O Hf Hf O O O O Hf O Hf O O O O O Mg O Be Be O Be Mg Mg Mg O O Be O", "tags": "0010100110000100011111110000010100001110001101101101011001100100011011102112212211121121212121122212121112211112112122112222112222121221121212211111111111111111", "positions_angstrom": [[4.132, 8.754, 6.0], [2.688, 8.373, 5.298], [1.324, 0.582, 13.586], [7.721, 10.191, 6.361], [7.758, 6.594, 12.328], [3.812, 10.216, 6.608], [1.936, 1.716, 6.119], [4.227, 3.285, 10.247], [4.638, 9.291, 11.814], [5.612, 3.394, 6.712], [0.353, 2.418, 8.208], [10.269, 0.332, 6.714], [8.254, 7.881, 8.536], [9.676, 2.702, 10.405], [8.756, 3.938, 7.971], [3.432, 5.638, 8.418], [9.342, 2.672, 8.802], [1.771, 2.824, 10.405], [1.457, 5.376, 12.797], [6.726, 2.44, 10.607], [4.071, 7.913, 11.277], [6.504, 4.969, 10.364], [8.332, 1.11, 12.257], [1.469, 6.417, 10.202], [0.407, 1.832, 6.67], [3.043, 1.366, 8.388], [9.001, 9.326, 8.518], [4.945, 4.82, 6.289], [0.233, 7.231, 5.62], [9.462, 5.453, 13.854], [9.237, 6.753, 6.058], [3.578, 7.913, 9.739], [8.638, 3.799, 6.344], [2.546, 6.866, 9.043], [3.883, 5.871, 6.863], [1.753, 7.31, 6.146], [1.39, 6.666, 11.838], [6.932, 1.883, 12.136], [3.434, 9.98, 16.365], [9.83, 2.774, 5.843], [2.514, 5.866, 5.968], [5.71, 3.415, 8.316], [3.502, 0.828, 10.766], [2.694, 9.102, 15.21], [7.04, 8.724, 6.142], [6.756, 3.082, 13.238], [2.661, 10.084, 13.824], [8.46, 1.379, 8.324], [5.788, 3.568, 9.912], [1.057, 1.053, 12.059], [4.424, 7.41, 6.888], [9.117, 6.9, 13.184], [5.634, 8.903, 5.338], [6.828, 6.431, 10.996], [0.514, 2.459, 11.358], [9.16, 6.843, 7.681], [8.917, 5.226, 5.63], [3.136, 2.088, 9.894], [7.719, 7.308, 9.94], [3.354, 1.25, 6.82], [6.888, 8.104, 7.664], [10.41, 7.332, 12.236], [7.098, 3.296, 6.047], [4.581, 2.198, 6.308], [8.854, 0.055, 7.474], [5.358, 6.768, 16.87], [5.64, 0.907, 12.388], [1.863, 7.658, 7.765], [8.79, 7.895, 14.44], [5.34, 6.908, 11.441], [6.794, 10.392, 15.32], [8.114, 7.74, 5.396], [9.111, 1.489, 22.647], [5.61, 3.221, 14.829], [7.906, 4.961, 19.024], [6.302, 1.487, 22.698], [9.112, 4.992, 22.645], [7.774, 8.463, 19.1], [1.372, 3.238, 20.886], [3.867, 8.488, 22.648], [0.849, 4.467, 15.574], [2.906, 6.108, 16.849], [4.039, 6.712, 18.555], [10.406, 10.236, 22.274], [0.268, 3.279, 12.736], [4.268, 2.979, 18.512], [3.862, 1.494, 22.643], [5.174, 4.983, 18.752], [7.74, 1.489, 21.175], [7.377, 9.815, 16.759], [3.903, 6.737, 20.689], [8.247, 3.774, 16.738], [9.118, 8.49, 22.648], [3.597, 7.842, 14.728], [2.86, 3.064, 17.05], [3.859, 4.992, 22.649], [6.301, 4.987, 22.699], [3.897, 3.245, 20.689], [4.16, 6.056, 15.323], [5.156, 6.738, 22.274], [9.789, 9.456, 15.727], [2.491, 4.99, 21.173], [8.942, 3.148, 18.499], [1.522, 4.629, 17.437], [9.075, 6.946, 18.522], [6.622, 3.239, 20.885], [10.409, 6.738, 22.27], [5.578, 3.34, 16.888], [6.13, 5.262, 15.132], [7.858, 1.499, 18.981], [0.365, 2.85, 18.022], [9.148, 3.237, 20.691], [6.627, 5.056, 17.304], [1.358, 1.457, 16.965], [7.739, 4.989, 21.174], [3.553, 10.17, 18.458], [9.151, 10.237, 20.69], [1.053, 4.989, 22.696], [5.778, 1.14, 15.164], [6.712, 10.151, 18.605], [1.052, 1.488, 22.702], [6.308, 8.49, 22.7], [6.626, 10.238, 20.882], [5.152, 3.239, 22.272], [8.241, 0.118, 14.664], [10.296, 5.44, 17.981], [6.627, 6.74, 20.888], [5.159, 10.237, 22.273], [1.375, 10.239, 20.886], [3.902, 10.235, 20.691], [10.23, 8.344, 17.689], [9.152, 6.74, 20.688], [1.629, 1.704, 14.752], [2.494, 8.49, 21.174], [2.488, 1.489, 21.175], [2.796, 1.561, 19.044], [2.675, 5.06, 19.095], [1.378, 6.74, 20.88], [1.503, 10.283, 17.997], [10.402, 3.237, 22.274], [10.11, 0.702, 16.486], [7.744, 8.489, 21.176], [1.059, 8.487, 22.697], [2.494, 8.263, 18.913], [3.843, 4.152, 14.474], [5.095, 8.824, 18.623], [6.071, 9.086, 14.689], [1.919, 3.627, 14.173], [10.419, 10.293, 13.85], [8.996, 0.418, 13.382], [0.079, 4.725, 13.101], [5.173, 1.034, 18.396], [1.132, 8.827, 18.162], [9.469, 5.086, 15.824], [4.787, 10.058, 13.609], [7.002, 7.507, 15.448], [8.099, 6.529, 16.783], [2.746, 7.511, 12.149], [4.694, 0.25, 11.345], [1.177, 8.75, 15.571]]}, "structure_after_r2SCAN": {"cell_angstrom": [10.5, 10.5, 28.0], "elements": "Si O Si O O O O O O Si O O Si O O O Si O O O Si O O O Si O O O O O Si O Si Si Si Si Si Si O O O O O Si Si O O O Si O O Si O Si Si O O Si O Si O O O O Si O O O O O Si O O Hf O O O O O O O O Hf Hf O Hf O O Hf O O O O O O O O O Hf Hf Hf Hf Hf Hf Hf O Hf O O O O O Hf Hf Hf Hf O O O Hf O O O Hf O O O Hf O O O O O Hf Hf O O O O Hf O Hf O O O O O Mg O Be Be O Be Mg Mg Mg O O Be O", "tags": "0010100110000100011111110000010100001110001101101101011001100100011011102112212211121121212121122212121112211112112122112222112222121221121212211111111111111111", "positions_angstrom": [[4.132, 8.754, 6.0], [2.688, 8.373, 5.298], [1.079, 0.221, 13.332], [7.721, 10.191, 6.361], [7.702, 6.408, 12.26], [3.812, 10.216, 6.608], [1.936, 1.716, 6.119], [4.2, 3.232, 10.256], [4.696, 9.363, 11.69], [5.612, 3.394, 6.712], [0.353, 2.418, 8.208], [10.269, 0.332, 6.714], [8.254, 7.881, 8.536], [9.632, 2.747, 10.413], [8.756, 3.938, 7.971], [3.432, 5.638, 8.418], [9.342, 2.672, 8.802], [1.726, 2.823, 10.332], [1.695, 5.561, 13.02], [6.685, 2.375, 10.535], [4.083, 7.984, 11.171], [6.431, 4.932, 10.344], [8.141, 0.694, 11.943], [1.539, 6.328, 10.22], [0.407, 1.832, 6.67], [3.043, 1.366, 8.388], [9.001, 9.326, 8.518], [4.945, 4.82, 6.289], [0.233, 7.231, 5.62], [9.504, 5.302, 13.705], [9.237, 6.753, 6.058], [3.595, 7.954, 9.641], [8.638, 3.799, 6.344], [2.546, 6.866, 9.043], [3.883, 5.871, 6.863], [1.753, 7.31, 6.146], [1.45, 6.645, 11.849], [6.932, 1.738, 12.013], [3.23, 9.675, 16.008], [9.83, 2.774, 5.843], [2.514, 5.866, 5.968], [5.71, 3.415, 8.316], [3.329, 0.818, 10.812], [2.477, 8.746, 14.894], [7.04, 8.724, 6.142], [7.061, 2.844, 13.2], [2.441, 9.766, 13.534], [8.46, 1.379, 8.324], [5.745, 3.531, 9.898], [0.822, 0.976, 11.929], [4.424, 7.41, 6.888], [9.108, 6.701, 13.03], [5.634, 8.903, 5.338], [6.778, 6.395, 10.931], [0.498, 2.492, 11.31], [9.16, 6.843, 7.681], [8.917, 5.226, 5.63], [3.083, 2.073, 9.883], [7.702, 7.288, 9.926], [3.354, 1.25, 6.82], [6.888, 8.104, 7.664], [10.393, 7.191, 12.122], [7.098, 3.296, 6.047], [4.581, 2.198, 6.308], [8.854, 0.055, 7.474], [5.083, 6.307, 16.473], [5.427, 1.106, 12.433], [1.863, 7.658, 7.765], [8.648, 7.662, 14.276], [5.312, 6.936, 11.382], [6.67, 9.975, 15.032], [8.114, 7.74, 5.396], [8.827, 0.978, 22.241], [5.499, 2.749, 14.426], [7.661, 4.442, 18.614], [6.018, 0.975, 22.291], [8.828, 4.48, 22.239], [7.464, 7.963, 18.71], [1.088, 2.727, 20.48], [3.583, 7.976, 22.242], [0.689, 4.13, 15.104], [2.684, 5.631, 16.43], [3.801, 6.259, 18.122], [10.122, 9.725, 21.868], [0.527, 3.345, 12.664], [3.975, 2.545, 18.092], [3.578, 0.983, 22.237], [4.916, 4.523, 18.378], [7.455, 0.977, 20.768], [7.26, 9.35, 16.439], [3.619, 6.226, 20.282], [7.959, 3.287, 16.331], [8.834, 7.978, 22.242], [3.433, 7.513, 14.502], [2.568, 2.637, 16.616], [3.575, 4.48, 22.243], [6.017, 4.476, 22.292], [3.613, 2.734, 20.282], [3.865, 5.606, 14.841], [4.872, 6.227, 21.868], [9.556, 9.125, 15.512], [2.206, 4.478, 20.766], [8.642, 2.61, 18.066], [1.27, 4.234, 17.04], [8.783, 6.489, 18.117], [6.338, 2.727, 20.478], [10.125, 6.227, 21.864], [5.287, 2.897, 16.484], [5.858, 4.85, 14.742], [7.557, 0.981, 18.596], [0.102, 2.526, 17.695], [8.864, 2.726, 20.284], [6.335, 4.604, 16.905], [1.093, 1.025, 16.764], [7.455, 4.477, 20.768], [3.288, 9.696, 18.078], [8.867, 9.725, 20.284], [0.768, 4.478, 22.289], [5.601, 0.687, 14.98], [6.433, 9.676, 18.23], [0.768, 0.976, 22.295], [6.024, 7.978, 22.294], [6.341, 9.726, 20.476], [4.867, 2.727, 21.866], [8.078, -0.154, 14.393], [10.055, 5.101, 17.442], [6.343, 6.228, 20.481], [4.875, 9.725, 21.866], [1.091, 9.727, 20.48], [3.618, 9.724, 20.285], [9.935, 7.92, 17.338], [8.868, 6.228, 20.282], [1.324, 1.204, 14.621], [2.21, 7.978, 20.768], [2.204, 0.978, 20.769], [2.475, 1.115, 18.606], [2.417, 4.526, 18.684], [1.094, 6.229, 20.474], [1.243, 9.775, 17.673], [10.118, 2.726, 21.868], [9.789, 0.384, 16.341], [7.459, 7.977, 20.769], [0.774, 7.976, 22.291], [2.224, 7.736, 18.487], [3.716, 3.621, 14.069], [4.812, 8.334, 18.219], [5.928, 8.724, 14.339], [1.903, 2.961, 14.091], [10.212, 9.888, 13.539], [8.814, 0.015, 13.079], [0.432, 4.691, 13.512], [4.884, 0.573, 18.062], [0.891, 8.31, 17.723], [9.187, 4.652, 15.518], [4.59, 9.95, 13.566], [6.757, 7.063, 15.031], [7.791, 6.068, 16.41], [2.73, 7.642, 12.004], [4.58, 0.343, 11.358], [0.979, 8.409, 15.323]]}, "run_times": ["melt and quench of 2 cells with the learned potential PET-MAD, 64 runs (160 atoms): 2,148 to 7,943 s each on 4 vCPUs (AMD EPYC, Intel Xeon).", "r²SCAN relaxation, 126 runs (160 atoms): 101 to 791 s each on 16 vCPUs (AMD EPYC, Intel Xeon).", "HSE06 single point, 4 runs (160 atoms): 426 to 880 s each on 16 vCPUs (AMD EPYC, Intel Xeon)."]}